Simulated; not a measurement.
{"formula": "SrGe6N8", "space_group": "Imm2", "property": "Seebeck coefficient against doping and temperature", "of": {"carriers": "electrons"}, "method": {"name": "Boltzmann equation at a constant relaxation time, on HSE06's bands with spin–orbit coupling, as our own script fitted them to its levels and r²SCAN's", "program": "The DFT code and BoltzTraP2 26.3.1", "known_error": "In our only tests with gaps over 1 eV in r²SCAN, on three oxides and TiCoSb, whose gaps reach 2.2 eV, it fell short of all 14 measured coefficients, typically by a third."}, "notes": ["BoltzTraP2 interpolated the bands from 228 k-points that symmetry leaves distinct, and misses further points near the edges by about 1 meV.", "Each mass is that of one parabolic band with as many electrons and the same conductivity or Seebeck coefficient.", "The values without an axis are for grains of all orientations side by side.", "While one sign of carrier conducts, the coefficient depends on how the relaxation time changes with energy, and not on its length. The second set of values has scattering in proportion to the density of states, which in doped crystals missed measurements by more, nearly always falling short, and sometimes had the wrong sign.", "The highest power factor is sought among the dopings of 10¹⁷ to 10²¹ per cm³ that give the coefficient the carriers' own sign, and leave the Fermi level within 0.5 eV of the gap.", "Doping only moves the Fermi level in the static crystal's bands, which is crude at 10²¹ per cm³. Phonon drag and polarons are left out, and whether the crystal can be so doped or so heated isn't calculated.", "The remaining notes are on the crystal's structure and ground state.", "The gap in r²SCAN is typically 20 to 30% too narrow, by our tests."], "structure": {"cell": {"a": 8.277, "b": 9.698, "c": 5.081}, "sites": [["Sr", "2a", 0, 0, 0], ["Ge", "4d", 0, 0.3754, 0.4875], ["Ge", "8e", 0.2054, 0.3406, -0.0003], ["N", "4c", 0.1989, 0, 0.5889], ["N", "4d", 0, 0.3088, 0.1457], ["N", "8e", 0.1871, 0.3096, 0.6407]], "relaxed_in": "r²SCAN", "starting_structure": "a guess, made by putting other elements into another crystal's structure, and relaxing or resizing it with learned potentials"}, "values": {"net_doping_per_cm3": [1e+18, 1e+19, 1e+20, 1e+21], "seebeck_coefficient_microvolt_per_K": {"300 K": [-552, -354, -166, -56], "600 K": [-643, -445, -252, -99], "900 K": [-698, -500, -305, -129]}, "seebeck_coefficient_with_scattering_by_density_of_states_microvolt_per_K": {"300 K": [-508, -312, -134, -4], "600 K": [-586, -388, -194, -31], "900 K": [-633, -435, -239, -64]}, "seebeck_coefficient_by_axis_microvolt_per_K": {"a": {"300 K": [-553, -356, -167, -68], "600 K": [-650, -452, -260, -112], "900 K": [-710, -512, -316, -140]}, "b": {"300 K": [-553, -356, -166, -39], "600 K": [-633, -435, -240, -77], "900 K": [-682, -484, -287, -109]}, "c": {"300 K": [-541, -345, -163, -65], "600 K": [-646, -449, -258, -112], "900 K": [-708, -510, -315, -139]}}, "conductivity_over_relaxation_time_1e18_per_ohm_m_s": {"300 K": [0.029, 0.29, 2.8, 24], "600 K": [0.027, 0.26, 2.6, 22], "900 K": [0.023, 0.23, 2.3, 19]}, "conductivity_over_relaxation_time_by_axis_1e18_per_ohm_m_s": {"a": {"300 K": [0.039, 0.39, 3.9, 35], "600 K": [0.037, 0.37, 3.7, 33], "900 K": [0.034, 0.34, 3.3, 30]}, "b": {"300 K": [0.037, 0.37, 3.6, 27], "600 K": [0.033, 0.33, 3.2, 23], "900 K": [0.027, 0.27, 2.6, 20]}, "c": {"300 K": [0.011, 0.11, 0.99, 8.8], "600 K": [0.0095, 0.095, 0.93, 8.3], "900 K": [0.0086, 0.085, 0.84, 7.5]}}, "fermi_level_above_the_conduction_band_bottom_eV": {"300 K": [-0.1, -0.04, 0.03, 0.21], "600 K": [-0.26, -0.14, -0.01, 0.18], "900 K": [-0.44, -0.27, -0.08, 0.15]}, "conductivity_mass_in_electron_masses": {"300 K": [0.97, 0.98, 0.99, 1.2], "600 K": [1.1, 1.1, 1.1, 1.3], "900 K": [1.2, 1.2, 1.2, 1.5]}, "seebeck_mass_in_electron_masses": {"300 K": [1.6, 1.6, 1.5, 1.9], "600 K": [1.6, 1.6, 1.6, 1.8], "900 K": [1.6, 1.6, 1.6, 1.7]}, "highest_power_factor_over_relaxation_time_1e10_W_per_m_K2_s": {"300 K": 7.9, "600 K": 22, "900 K": 33}, "doping_at_that_power_factor_per_cm3": {"300 K": 1e+20, "600 K": 6e+20, "900 K": 6e+20}, "seebeck_coefficient_at_that_power_factor_microvolt_per_K": {"300 K": -149, "600 K": -128, "900 K": -161}, "gap_of_these_bands_eV": 4.18}, "ground_state": {"method": "r²SCAN", "program": "dft", "energy_above_hull_meV_per_atom": 0, "magnetic_order": "none"}, "notes_on_the_results": {"notes": ["The bands are r²SCAN's, corrected by a fit to HSE06's own levels at 40 k-points. Near the edges the fit misses a point that is left out of it by about 4 meV, on average.", "The bands have a gap of 4.18 eV, against a gap of 3.42 eV in r²SCAN with spin–orbit coupling.", "Within 0.3 eV of their bottom, the conduction bands have minima at a point near k = (0, 1, 0.17) (2 valleys) and at a point near k = (0, 0.24, 0) (2 valleys, 0.16 eV higher). Here k is in the reciprocal axes of the conventional cell. Valleys with a barrier of under 15 meV between them count as one."]}, "run_times": {"this_property": ["r²SCAN+SOC single point with band energies, 7 runs (15 atoms, 45 k-points): from 12 s (bands at 10 k-points) to 52 s (bands at 87 k-points) on 16 vCPUs (AMD EPYC), summing to 3.2 min.", "Gaussian-process model of a hybrid's correction to the bands, 3 runs: 2 s each on 4 vCPUs (AMD EPYC), summing to 6 s.", "HSE06+SOC single point with band energies, 2 runs (15 atoms, 24 k-points, light settings): 2.9 min (bands at 18 k-points) and 2.9 min (bands at 12 k-points) on 16 vCPUs (AMD EPYC).", "BoltzTraP2, band interpolation and Boltzmann transport (15 atoms, 18 bands, 228 irreducible k-points): 8 s on 4 vCPUs (AMD EPYC).", "BoltzTraP2, band interpolation and search for valleys (15 atoms, 18 bands, 228 irreducible k-points): 3 s on 4 vCPUs (AMD EPYC).", "Together these used 2.4 vCPU-hours."]}}